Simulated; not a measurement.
{"formula": "Cs2IrOCl5", "space_group": "Cmcm", "property": "lattice thermal conductivity", "of": {"temperature_K": 600}, "method": {"name": "the phonons' Boltzmann equation with three-phonon, four-phonon and isotope scattering but none by spins, and wave-like tunnelling between branches, on forces from r²SCAN+rVV10", "program": "The DFT code, phono3py 4.13 and FourPhonon 1.3, with our own scripts for the force constants", "known_error": "In our tests near 300 K, some in PBEsol, crystals that were too anharmonic for this method or had imaginary modes came out at 0.3 to 4 times the measured value."}, "notes": ["The crystal is taken as perfectly ordered, and any mixing of its elements on one kind of site, as in a solid solution, would usually lower the conductivity, and greatly if their masses differ widely.", "An element's sites are numbered in the order in which the structure lists them.", "Wavevectors q are in the reciprocal axes of the conventional cell. After ≡ comes the shortest equivalent one.", "The values leave out spin–orbit coupling.", "The remaining notes are on the crystal's structure and ground state.", "Without a U, the gap in r²SCAN+rVV10 of a compound with moments on an open d shell can be several times too narrow.", "The magnetic orders were compared without spin–orbit coupling, which is strong on Ir, and can change which is lowest.", "r²SCAN+rVV10 can choose the wrong magnetic order, or give one to a crystal that really has none."], "caution": "Some of these results are doubtful; see the notes after them.", "values": {"conductivity_W_per_m_K": null}, "structure": {"cell": {"a": 7.086, "b": 16.304, "c": 8.526}, "sites": [["Cs", "4c", 0, 0.0316, 0.25], ["Cs", "4c", 0, 0.7255, 0.25], ["Ir", "4c", 0, 0.3896, 0.25], ["O", "4c", 0, 0.4987, 0.25], ["Cl", "4c", 0, 0.2419, 0.25], ["Cl", "16h", 0.2351, 0.3832, 0.0554]], "relaxed_in": "r²SCAN+rVV10", "starting_structure": "a calculated one from the Materials Project"}, "ground_state": {"method": "r²SCAN+rVV10", "program": "dft", "energy_above_hull_meV_per_atom": 34, "magnetic_order": "antiferromagnetic"}, "notes_on_the_results": {"notes": ["The conductivity isn't settled, since in displacements as large as thermal motion's at 600 K the cubic forces are 30.2% of the harmonic ones, and we trust force constants of the lattice at rest only up to 30%. The fitted force constants give no imaginary phonon.", "Its phonons' widths are on average 14.4% of their frequencies, where we trust this perturbation theory only up to 8%. Without four-phonon scattering, whose calculated rates are unsure once they are so high, the mean width would be 5.4%. The solution itself came to 0.30 W/(m K), as a mean over directions. That and the figures below may be far off, and count as no values. In our tests, crystals that were too anharmonic mostly came out at 0.4 to 0.9 times their measured conductivities, but CuI at 4 times. The force constants were fitted to the forces in 40 randomly displaced supercells, with Born charges found by perturbation theory with PBEsol+U, on the crystal as relaxed in that, with a U of 2.5 eV on Ir.", "By direction, the solution came to 0.33 W/(m K) along a, 0.31 along b and 0.27 along c.", "The forces are those of the antiferromagnetic state that was calculated, at 0 K. Its spins then have less symmetry than the crystal, so the fit averages the force constants over their domains, and misses the harmonic forces by 0.7%. Heat that the spins carry is left out, and so is their scattering of phonons. That scattering would lower the lattice's part, above all where the spins are disordered. In our test at 300 K, MnF₂, MnO and MnTe, and NiO and Fe₂O₃ with a U, came out at 0.7 to 1.4 times their measured conductivities, but Cr₂O₃ at 3.4 times.", "The heat capacity is 1.48 MJ/(m³ K). In displacements as large as classical thermal motion's, the cubic forces are 30% of the harmonic ones. The strongest bonds set that figure, which says little of a loosely held atom. Over all the modes, most of which carry little heat, the phonons' widths are on average 14.4% of their frequencies, and would be 5.4% without four-phonon scattering. Four-phonon collisions make 37% of the scattering of those that carry the heat.", "Half of the heat is carried by phonons below 21 cm⁻¹, and nine tenths below 61, in a spectrum that reaches 820 and whose widest gap runs from 333 to 817. Half is carried by free paths of over 4.8 nm, in modes that hold 0.48% of the heat capacity. Half is carried by phonons that are faster than 1.4 km/s, and half by those that live longer than 3.1 ps. These medians follow whichever modes still carry the heat, so more scattering can raise them.", "By frequency, in steps of 10 cm⁻¹ from zero, the shares of the heat are 9, 38, 23, 6, 7, 6, 3, 2 and 1%, with 5% above 90. By branch, counted from the lowest at each wavevector, the first 6 carry 25, 24, 24, 2, 2 and 1%, and the other 48 together 22%.", "These are the 8 modes with the largest shares of the heat on this mesh of 378 wavevectors, each with its number of equivalent wavevectors, its frequency, speed and lifetime, and their joint share: branch 3 at q = (1/9, 0, 0), ×2, 15 cm⁻¹, 2.8 km/s, 12 ps, 5.1%; branch 3 at q = (0, 0, 1/7), ×2, 14 cm⁻¹, 2.4 km/s, 13 ps, 4.4%; branch 3 at q = (0, 1/3, 0), ×2, 16 cm⁻¹, 2.3 km/s, 8.2 ps, 3.3%; branch 1 at q = (1/9, 0, 1/7), ×4, 10 cm⁻¹, 1.3 km/s, 16 ps, 2.9%; branch 1 at q = (1/9, 0, 0), ×2, 9 cm⁻¹, 1.6 km/s, 19 ps, 2.7%; branch 1 at q = (1/9, 1/3, 0), ×4, 12 cm⁻¹, 1.4 km/s, 11 ps, 2.3%; branch 3 at q = (1/9, 1/3, 0), ×4, 22 cm⁻¹, 2.4 km/s, 3.3 ps, 2.3%; branch 3 at q = (1/9, 0, 1/7), ×4, 22 cm⁻¹, 2.7 km/s, 3.1 ps, 2.2%. The modes nearest Γ also stand for the longer waves that the mesh misses, so their shares, and those of the lowest frequencies, depend on the mesh. The four-phonon rates are sampled at random, so the lifetime and share of a mode that is scattered mostly that way can be far off.", "It would be 34% higher without four-phonon scattering, the same with one isotope of each element, and the same by relaxation times, which treat every collision as resisting the flow. Tunnelling between modes gives 57% of it, or 0.17 W/(m K), which is left out of the shares of the heat above. Our own correction for the longest sound waves, which phono3py's mesh samples poorly, gives 7% of the conductivity. In grains of 100 nm, whose walls scatter every phonon, it is 0.29 W/(m K), or 97% as much. That includes 0.17 W/(m K) of tunnelling, which was calculated again with the walls' scattering added to the modes' widths. Of the heat in those grains, tunnelling aside, half is carried below 22 cm⁻¹ and nine tenths below 64, and the lowest three branches carry 70%. With tunnelling, the conductivity within such a grain is 0.32 W/(m K) along a, 0.30 along b and 0.25 along c. Tunnelling isn't calculated again for the mean values without four-phonon scattering and with one isotope of each element, but is held at 0.17 W/(m K).", "By the fitted force constants, the lowest optical mode at Γ is 25 cm⁻¹, with 58% of its kinetic energy on Cs (45% on Cs2 and 13% on Cs1) and 38% on Cl (23% on Cl2 and 15% on Cl1); and the lowest mode of the waves that double the cell, at the zone-boundary point q = (1, 0, 0) ≡ (0, 1, 0), is 22 cm⁻¹, moving the atoms mostly along c, with 52% of its kinetic energy on Cs (37% on Cs2 and 14% on Cs1), 29% on Cl (24% on Cl2) and 14% on Ir. Under 40 cm⁻¹ the fit can be off by tens of cm⁻¹, and can hide a weak instability. A mode can be low because its atoms are heavy, so these shares needn't show which atom is held most loosely.", "At 600 K its phonons are strongly damped. Heat then also shifts their frequencies, which is left out, and can change the value by a third or more.", "A separate calculation of its harmonic spectrum, by frozen waves, found no imaginary mode at its own wavevectors.", "The remaining notes are on the crystal's structure and ground state.", "By the formula's charges, its Ir has four 5d electrons, and in an octahedron spin–orbit coupling usually leaves such an ion with no moment (J = 0). So the real crystal may well have no moments on Ir, and no order of them. In our tests K₂OsBr₆ and Ba₂YIrO₆ kept their moments even with the coupling, though both are really non-magnetic (Warzanowski et al., doi:10.1103/PhysRevB.108.125120, 2023; and Hammerath et al., arXiv:1707.06027, 2017)."]}, "run_times": {"this_property": ["Drawing of randomly displaced supercells: 2 s on 4 vCPUs (AMD EPYC).", "r²SCAN+rVV10 single point, 44 runs (spin-polarised): from 31 s (108 atoms, 2 k-points) to 5.9 min (180 atoms, 2×2×2 k-mesh) on 16 vCPUs, summing to 59 min.", "PBEsol+U single point, 3 runs (36 atoms, spin-polarised): from 12 s (12 k-points) to 30 s (48 k-points) on 16 vCPUs (AMD EPYC), summing to 55 s.", "PBEsol+U search for the lowest filling of the orbitals (36 atoms, 4 k-points, spin-polarised, light settings): 19 s on 4 vCPUs (AMD EPYC).", "PBEsol+U relaxation (36 atoms, 12 k-points, spin-polarised, 5 steps): 28 s on 16 vCPUs (AMD EPYC).", "PBEsol+U single point with band energies, 2 runs (36 atoms, 48 k-points, spin-polarised): 83 s (bands at 50 k-points) and 92 s (bands at 47 k-points) on 16 vCPUs (AMD EPYC).", "PBEsol+U DFPT permittivity and Born charges with their ground state (36 atoms, 24 k-points, further k-points of its own for the field's response, spin-polarised): 2.9 min on 16 vCPUs (AMD EPYC).", "phono3py and FourPhonon, phonon Boltzmann transport with three-phonon scattering and randomly sampled four-phonon processes, after a fit of force constants to given forces (18 atoms, 378 three-phonon q-points): 3.5 min on 16 vCPUs (AMD EPYC).", "Together these used 18 vCPU-hours."]}}